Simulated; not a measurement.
{"formula": "LaTi2Sn", "space_group": "Cmcm", "property": "Mössbauer parameters", "of": {"nucleus": "119Sn"}, "method": {"name": "r²SCAN", "program": "dft", "known_error": "In our tests its isomer shifts missed 27 measured ones by 0.12 mm/s on average, and its splittings were typically a quarter off, and too large for tin(II)."}, "notes": ["The parameters are for atoms at rest. Velocities are for the γ ray of 23.87 keV. The splitting has the sign of eQVzz, for the excited level's tabulated quadrupole moment Q of −132 mb (Stone, IAEA, INDC(NDS)-0833, 2021).", "The hyperfine field rests on the calculated magnetic order, leaves out its orbital and dipolar parts, and isn't given as a value. At Sb in Pd₂MnSb it was 15% too large (Phys. Rev. C 13, OSTI 7362589).", "The isomer shift is against CaSnO₃ or SnO₂, from the density at the nucleus by a straight line that is fitted to the measured shifts of 27 sites. How well it ranks similar crystals hasn't been tested.", "Spin–orbit coupling is left out, which can move the gradients at and beside Sn. In our tests it moved some heavy elements' by next to nothing, and Bi's in Bi₂Se₃ by over half.", "The gradients are those of the magnetic state, whose order, uneven filling of the orbitals or slight distortion can give a site a gradient or an asymmetry that the structure's symmetry forbids.", "The remaining notes are on the crystal's structure and ground state.", "r²SCAN can give a metal moments that are too large, or that the real one lacks, and can choose the wrong order."], "caution": "The crystal's structure or ground state is in some doubt; see the notes after the results.", "values": {"sites": {"Sn": {"isomer_shift_mm_per_s": 1.82, "quadrupole_splitting_mm_per_s": -0.48, "Vzz_1e21_V_per_m2": 5.76, "asymmetry": 0.07, "Vzz_axis": "along b", "contact_hyperfine_field_T": null}}}, "structure": {"cell": {"a": 4.349, "b": 20.939, "c": 4.327}, "sites": [["La", "4c", 0, 0.19, 0.25], ["Ti", "4c", 0, 0.5438, 0.25], ["Ti", "4c", 0, 0.9574, 0.25], ["Sn", "4c", 0, 0.3615, 0.25]], "relaxed_in": "r²SCAN", "starting_structure": "a guess, made by putting other elements into a known structure and scaling its cell"}, "ground_state": {"method": "r²SCAN", "program": "dft", "energy_above_hull_meV_per_atom": 59, "magnetic_order": "ferromagnetic", "kind_of_order_is_decided_in_this_method": false}, "notes_on_the_results": {"notes": ["At Sn the calculation gives a contact hyperfine field of −4.6 T, counted as positive along the crystal's net spin moment.", "By Löwdin's projections, Sn's valence shell holds 1.39 s and 3.32 p electrons, of which the p orbital along the axis of Vzz holds 1.10 electrons, and the two across it 1.11 each on average. These counts move charge from anions to cations, so they compare only between sites with like neighbours, and to about 0.03 electron. In our tests an imbalance of under 0.2 electron followed the gradient poorly. In a few test crystals an s electron was worth about +3.6 mm/s of shift, and a p electron −0.4.", "The remaining notes are on the crystal's structure and ground state.", "The crystal's relaxation moved far from the starting structure.", "The magnetic order is undecided, since the lowest states are too close to rank with confidence."]}, "run_times": {"this_property": ["r²SCAN single point with electric field gradients, 2 runs (8 atoms, spin-polarised): 52 s (900 k-points) and 1.8 min (2,160 k-points) on 16 vCPUs (AMD EPYC).", "r²SCAN single point (8 atoms, 480 k-points, spin-polarised): 35 s on 16 vCPUs (AMD EPYC).", "Together these used 52 vCPU-minutes."]}}